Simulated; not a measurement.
{"formula": "PbB5O7F3", "space_group": "Cmc2_1", "property": "Raman spectrum", "method": {"name": "harmonic modes at Γ, from force constants, Born charges and Raman tensors by perturbation theory in r²SCAN, with Placzek's formula for a powder's areas at 532 nm and 300 K, off resonance", "program": "The DFT code, with our own scripts for the modes, their symmetries and their areas", "known_error": "In our tests on 40 insulators, half of 110 measured Raman lines were met within 1.4%, and nine in ten within 7%; the line of largest area was the one that is measured strongest in 8 of 10 crystals (whose spectra we took from memory), and no efficiency was set against a measured one."}, "notes": ["Strongest means of largest area. Widths aren't calculated, and a narrow line may stand taller.", "Only a few kinds of bond are examined in naming a mode's motion, so it may also stretch others.", "The vibrations are calculated without spin–orbit coupling, which can shift them with such heavy atoms.", "Stability away from Γ wasn't calculated.", "The remaining notes are on the crystal's structure and ground state.", "The gap in r²SCAN is typically 20 to 30% too narrow, by our tests.", "With spin–orbit coupling a gap in r²SCAN is usually too narrow, so it needn't be nearer the real one than the gap without."], "values": {"lines_allowed_by_symmetry": 93, "strongest_line_cm-1": 152, "strongest_line_percent_of_area": 15, "strongest_line_efficiency_1e-9_per_cm_per_sr": 16, "total_efficiency_1e-9_per_cm_per_sr": 100, "lines": [{"frequency_cm-1": 39, "symmetry": "A2", "area_percent_of_strongest": null, "kinetic_energy_and_motion": "F 52%, O 39%"}, {"frequency_cm-1": 57, "symmetry": "A1", "area_percent_of_strongest": 33, "kinetic_energy_and_motion": "Pb 89%"}, {"frequency_cm-1": 75, "symmetry": "B2", "area_percent_of_strongest": "<1", "kinetic_energy_and_motion": "Pb 89%"}, {"frequency_cm-1": 79, "symmetry": "A2", "area_percent_of_strongest": "<1", "kinetic_energy_and_motion": "Pb 95%"}, {"frequency_cm-1": 80, "symmetry": "B1", "area_percent_of_strongest": 26, "kinetic_energy_and_motion": "F 48%, O 39%"}, {"frequency_cm-1": 88, "symmetry": "A1", "area_percent_of_strongest": 19, "kinetic_energy_and_motion": "F 46%, O 29%"}, {"frequency_cm-1": 91, "symmetry": "B2", "area_percent_of_strongest": 8, "kinetic_energy_and_motion": "Pb 47%, O 29%"}, {"frequency_cm-1": 93, "symmetry": "B1", "area_percent_of_strongest": 18, "kinetic_energy_and_motion": "Pb 38%, F 32%, O 23%"}, {"frequency_cm-1": 103, "symmetry": "A1", "area_percent_of_strongest": 17, "kinetic_energy_and_motion": "O 40%, Pb 37%"}, {"frequency_cm-1": 111, "symmetry": "A2", "area_percent_of_strongest": "<1", "kinetic_energy_and_motion": "F 64%, O 33%"}, {"frequency_cm-1": 122, "symmetry": "B1", "area_percent_of_strongest": 2, "kinetic_energy_and_motion": "O 64%"}, {"frequency_cm-1": 128, "symmetry": "B2", "area_percent_of_strongest": 2, "kinetic_energy_and_motion": "F 48%, O 34%"}, {"frequency_cm-1": 142, "symmetry": "B2", "area_percent_of_strongest": 7, "kinetic_energy_and_motion": "F 48%, O 48%"}, {"frequency_cm-1": 144, "symmetry": "B1", "area_percent_of_strongest": 5, "kinetic_energy_and_motion": "F 58%, O 40%"}, {"frequency_cm-1": 152, "symmetry": "A1", "area_percent_of_strongest": 100, "kinetic_energy_and_motion": "O 39%, F 38%"}, {"frequency_cm-1": 154, "symmetry": "A2", "area_percent_of_strongest": 9, "kinetic_energy_and_motion": "O 65%, B 17%, F 16%"}, {"frequency_cm-1": 161, "symmetry": "A1", "area_percent_of_strongest": 51, "kinetic_energy_and_motion": "O 64%, F 26%"}, {"frequency_cm-1": 194, "symmetry": "A2", "area_percent_of_strongest": 11, "kinetic_energy_and_motion": "F 60%, O 32%"}, {"frequency_cm-1": 209, "symmetry": "B2", "area_percent_of_strongest": 2, "kinetic_energy_and_motion": "F 57%, O 35%"}, {"frequency_cm-1": 231, "symmetry": "A1", "area_percent_of_strongest": 18, "kinetic_energy_and_motion": "F 54%, O 42%"}, {"frequency_cm-1": 239, "symmetry": "A2", "area_percent_of_strongest": "<1", "kinetic_energy_and_motion": "O 67%, B 20%"}, {"frequency_cm-1": 277, "symmetry": "B1", "area_percent_of_strongest": "<1", "kinetic_energy_and_motion": "F 64%, O 24%"}, {"frequency_cm-1": 278, "symmetry": "B2", "area_percent_of_strongest": "<1", "kinetic_energy_and_motion": "O 56%, F 34%"}, {"frequency_cm-1": 281, "symmetry": "A2", "area_percent_of_strongest": "<1", "kinetic_energy_and_motion": "O 49%, F 37%"}, {"frequency_cm-1": 295, "symmetry": "B1", "area_percent_of_strongest": "<1", "kinetic_energy_and_motion": "O 55%, F 38%"}, {"frequency_cm-1": 297, "symmetry": "A1", "area_percent_of_strongest": 8, "kinetic_energy_and_motion": "F 75%, O 19%"}, {"frequency_cm-1": 303, "symmetry": "B2", "area_percent_of_strongest": "<1", "kinetic_energy_and_motion": "F 65%, O 29%"}, {"frequency_cm-1": 315, "symmetry": "A2", "area_percent_of_strongest": "<1", "kinetic_energy_and_motion": "O 61%, F 28%"}, {"frequency_cm-1": 323, "symmetry": "A1", "area_percent_of_strongest": 19, "kinetic_energy_and_motion": "O 53%, F 35%"}, {"frequency_cm-1": 326, "symmetry": "B1", "area_percent_of_strongest": "<1", "kinetic_energy_and_motion": "O 71%, F 22%"}, {"frequency_cm-1": 338, "symmetry": "B2", "area_percent_of_strongest": "<1", "kinetic_energy_and_motion": "O 66%, F 20%"}, {"frequency_cm-1": 381, "symmetry": "A1", "area_percent_of_strongest": 36, "kinetic_energy_and_motion": "O 79%"}, {"frequency_cm-1": 401, "symmetry": "B2", "area_percent_of_strongest": "<1", "kinetic_energy_and_motion": "O 59%, F 22%, B 19%"}, {"frequency_cm-1": 408, "symmetry": "B1", "area_percent_of_strongest": "<1", "kinetic_energy_and_motion": "O 59%, B 24%, F 17%"}, {"frequency_cm-1": 418, "symmetry": "A2", "area_percent_of_strongest": "<1", "kinetic_energy_and_motion": "O 63%, B 21%, F 16%"}, {"frequency_cm-1": 429, "symmetry": "B2", "area_percent_of_strongest": "<1", "kinetic_energy_and_motion": "O 74%, B 16%"}, {"frequency_cm-1": 446, "symmetry": "A2", "area_percent_of_strongest": 3, "kinetic_energy_and_motion": "O 54%, F 25%, B 21%"}, {"frequency_cm-1": 461, "symmetry": "A1", "area_percent_of_strongest": 12, "kinetic_energy_and_motion": "O 67%, F 19%"}, {"frequency_cm-1": 492, "symmetry": "A1", "area_percent_of_strongest": 8, "kinetic_energy_and_motion": "O 58%, F 33%"}, {"frequency_cm-1": 493, "symmetry": "B1", "area_percent_of_strongest": 2, "kinetic_energy_and_motion": "O 50%, F 37%"}, {"frequency_cm-1": 500, "symmetry": "B2", "area_percent_of_strongest": 1, "kinetic_energy_and_motion": "O 57%, F 28%, B 15%"}, {"frequency_cm-1": 520, "symmetry": "A2", "area_percent_of_strongest": "<1", "kinetic_energy_and_motion": "F 48%, O 40%"}, {"frequency_cm-1": 535, "symmetry": "B1", "area_percent_of_strongest": "<1", "kinetic_energy_and_motion": "O 54%, B 33%"}, {"frequency_cm-1": 553, "symmetry": "A1", "area_percent_of_strongest": 18, "kinetic_energy_and_motion": "F 47%, O 32%, B 21%"}, {"frequency_cm-1": 556, "symmetry": "A2", "area_percent_of_strongest": "<1", "kinetic_energy_and_motion": "O 67%, B 22%"}, {"frequency_cm-1": 556, "symmetry": "B2", "area_percent_of_strongest": 3, "kinetic_energy_and_motion": "F 46%, O 42%"}, {"frequency_cm-1": 586, "symmetry": "B2", "area_percent_of_strongest": 3, "kinetic_energy_and_motion": "O 47%, B 42%"}, {"frequency_cm-1": 586, "symmetry": "A1", "area_percent_of_strongest": 8, "kinetic_energy_and_motion": "O 66%, F 24%"}, {"frequency_cm-1": 595, "symmetry": "B1", "area_percent_of_strongest": 4, "kinetic_energy_and_motion": "O 71%, B 23%"}, {"frequency_cm-1": 603, "symmetry": "A1", "area_percent_of_strongest": 15, "kinetic_energy_and_motion": "O 60%, B 31%"}, {"frequency_cm-1": 637, "symmetry": "B2", "area_percent_of_strongest": "<1", "kinetic_energy_and_motion": "O 70%, F 17%"}, {"frequency_cm-1": 665, "symmetry": "A1", "area_percent_of_strongest": 1, "kinetic_energy_and_motion": "B 70%, O 28%"}, {"frequency_cm-1": 667, "symmetry": "B1", "area_percent_of_strongest": "<1", "kinetic_energy_and_motion": "O 47%, B 47%"}, {"frequency_cm-1": 668, "symmetry": "A2", "area_percent_of_strongest": "<1", "kinetic_energy_and_motion": "B 62%, O 35%"}, {"frequency_cm-1": 671, "symmetry": "B2", "area_percent_of_strongest": "<1", "kinetic_energy_and_motion": "B 67%, O 32%"}, {"frequency_cm-1": 691, "symmetry": "B1", "area_percent_of_strongest": "<1", "kinetic_energy_and_motion": "B 59%, O 36%"}, {"frequency_cm-1": 700, "symmetry": "B2", "area_percent_of_strongest": "<1", "kinetic_energy_and_motion": "O 54%, B 32%"}, {"frequency_cm-1": 718, "symmetry": "A2", "area_percent_of_strongest": "<1", "kinetic_energy_and_motion": "O 62%, B 32%"}, {"frequency_cm-1": 721, "symmetry": "A1", "area_percent_of_strongest": 6, "kinetic_energy_and_motion": "B 46%, O 46%"}, {"frequency_cm-1": 770, "symmetry": "A2", "area_percent_of_strongest": 3, "kinetic_energy_and_motion": "B 62%, O 35%; stretches B–O"}, {"frequency_cm-1": 774, "symmetry": "B1", "area_percent_of_strongest": 7, "kinetic_energy_and_motion": "O 58%, B 35%; stretches B–O"}, {"frequency_cm-1": 783, "symmetry": "A2", "area_percent_of_strongest": "<1", "kinetic_energy_and_motion": "O 92%"}, {"frequency_cm-1": 801, "symmetry": "B1", "area_percent_of_strongest": "<1", "kinetic_energy_and_motion": "O 72%, B 20%"}, {"frequency_cm-1": 803, "symmetry": "B2", "area_percent_of_strongest": 1, "kinetic_energy_and_motion": "O 58%, F 21%, B 21%"}, {"frequency_cm-1": 817, "symmetry": "A1", "area_percent_of_strongest": 2, "kinetic_energy_and_motion": "O 74%; stretches B–O"}, {"frequency_cm-1": 829, "symmetry": "B2", "area_percent_of_strongest": "<1", "kinetic_energy_and_motion": "O 50%, B 47%; stretches B–O"}, {"frequency_cm-1": 846, "symmetry": "A1", "area_percent_of_strongest": 13, "kinetic_energy_and_motion": "O 44%, B 44%"}, {"frequency_cm-1": 865, "symmetry": "B1", "area_percent_of_strongest": 11, "kinetic_energy_and_motion": "O 57%, B 42%"}, {"frequency_cm-1": 937, "symmetry": "B2", "area_percent_of_strongest": 3, "kinetic_energy_and_motion": "B 53%, O 38%"}, {"frequency_cm-1": 964, "symmetry": "A1", "area_percent_of_strongest": 43, "kinetic_energy_and_motion": "B 55%, O 35%"}, {"frequency_cm-1": 966, "symmetry": "A2", "area_percent_of_strongest": 4, "kinetic_energy_and_motion": "B 60%, O 26%; stretches B–F and B–O"}, {"frequency_cm-1": 989, "symmetry": "A1", "area_percent_of_strongest": 11, "kinetic_energy_and_motion": "B 69%, O 28%; stretches B–O"}, {"frequency_cm-1": 992, "symmetry": "A2", "area_percent_of_strongest": "<1", "kinetic_energy_and_motion": "B 68%, O 28%; stretches B–O"}, {"frequency_cm-1": 997, "symmetry": "A1", "area_percent_of_strongest": 3, "kinetic_energy_and_motion": "B 70%, O 27%; stretches B–O"}, {"frequency_cm-1": 1006, "symmetry": "B1", "area_percent_of_strongest": 4, "kinetic_energy_and_motion": "B 78%; stretches B–F"}, {"frequency_cm-1": 1030, "symmetry": "B2", "area_percent_of_strongest": 2, "kinetic_energy_and_motion": "B 65%, O 26%; stretches B–F and B–O"}, {"frequency_cm-1": 1044, "symmetry": "B2", "area_percent_of_strongest": "<1", "kinetic_energy_and_motion": "B 66%, O 30%; stretches B–O and B–F"}, {"frequency_cm-1": 1054, "symmetry": "A2", "area_percent_of_strongest": "<1", "kinetic_energy_and_motion": "O 55%, B 45%; stretches B–O"}, {"frequency_cm-1": 1064, "symmetry": "B1", "area_percent_of_strongest": 1, "kinetic_energy_and_motion": "B 63%, O 37%; stretches B–O"}, {"frequency_cm-1": 1065, "symmetry": "A1", "area_percent_of_strongest": 5, "kinetic_energy_and_motion": "B 74%, O 20%; stretches B–O and B–F"}, {"frequency_cm-1": 1072, "symmetry": "B2", "area_percent_of_strongest": "<1", "kinetic_energy_and_motion": "B 79%, O 20%; stretches B–O"}, {"frequency_cm-1": 1181, "symmetry": "A1", "area_percent_of_strongest": 12, "kinetic_energy_and_motion": "O 63%, B 36%; stretches B–O"}, {"frequency_cm-1": 1192, "symmetry": "A2", "area_percent_of_strongest": 1, "kinetic_energy_and_motion": "B 53%, O 46%; stretches B–O"}, {"frequency_cm-1": 1204, "symmetry": "B1", "area_percent_of_strongest": 13, "kinetic_energy_and_motion": "O 52%, B 48%; stretches B–O"}, {"frequency_cm-1": 1206, "symmetry": "B2", "area_percent_of_strongest": 3, "kinetic_energy_and_motion": "O 55%, B 45%; stretches B–O"}, {"frequency_cm-1": 1334, "symmetry": "A2", "area_percent_of_strongest": 1, "kinetic_energy_and_motion": "B 74%, O 26%; stretches B–O"}, {"frequency_cm-1": 1343, "symmetry": "A1", "area_percent_of_strongest": 11, "kinetic_energy_and_motion": "B 75%, O 25%; stretches B–O"}, {"frequency_cm-1": 1365, "symmetry": "B1", "area_percent_of_strongest": 3, "kinetic_energy_and_motion": "B 77%, O 23%; stretches B–O"}, {"frequency_cm-1": 1384, "symmetry": "A2", "area_percent_of_strongest": "<1", "kinetic_energy_and_motion": "B 76%, O 23%; stretches B–O"}, {"frequency_cm-1": 1411, "symmetry": "B1", "area_percent_of_strongest": 4, "kinetic_energy_and_motion": "B 70%, O 30%; stretches B–O"}, {"frequency_cm-1": 1423, "symmetry": "A1", "area_percent_of_strongest": 1, "kinetic_energy_and_motion": "B 67%, O 32%; stretches B–O"}, {"frequency_cm-1": 1432, "symmetry": "B2", "area_percent_of_strongest": "<1", "kinetic_energy_and_motion": "B 69%, O 31%; stretches B–O"}, {"frequency_cm-1": 1456, "symmetry": "B2", "area_percent_of_strongest": 3, "kinetic_energy_and_motion": "B 68%, O 31%; stretches B–O"}], "optical_modes_by_where_symmetry_allows_them": {"Raman": "22A2", "Raman and infrared": "25A1 + 21B1 + 25B2"}, "mean_electronic_permittivity": 2.64}, "structure": {"cell": {"a": 10.05, "b": 8.762, "c": 8.091}, "sites": [["Pb", "4a", 0, 0.232, 0], ["B", "4a", 0, 0.178, 0.3879], ["B", "8b", 0.1354, 0.3586, 0.5794], ["B", "8b", 0.2327, 0.2386, 0.3241], ["O", "4a", 0, 0.3136, 0.503], ["O", "8b", 0.1142, 0.1751, 0.2805], ["O", "8b", 0.1526, 0.2816, 0.7363], ["O", "8b", 0.2417, 0.3223, 0.4657], ["F", "4a", 0, 0.0471, 0.4931], ["F", "8b", 0.1327, 0.4819, 0.1036]], "relaxed_in": "r²SCAN", "starting_structure": "a measured one from the Crystallography Open Database"}, "ground_state": {"method": "r²SCAN", "program": "dft", "energy_above_hull_meV_per_atom": 0, "magnetic_order": "none"}, "notes_on_the_results": {"notes": ["Its lines under 50 cm⁻¹ aren't counted among the strongest, in the shares or in the efficiencies. They lie close to the laser's own line, and their areas go nearly as the inverse square of an unsure frequency. As calculated, and in percent of the strongest line above 50 cm⁻¹, the area is 7 at 39 cm⁻¹.", "For the three strongest lines above 50 cm⁻¹, the sites with at least 15% of the kinetic energy are: F1 (22%), O4 (21%) and F2 (17%) in the A1 line at 152 cm⁻¹; O2 (37%) and F1 (16%) in the A1 line at 161 cm⁻¹; B1 (27%), B2 (27%) and O4 (17%) in the A1 line at 964 cm⁻¹. An element's sites are numbered in the structure's order.", "Polar modes are given at their transverse frequencies, with only the Raman area that is scattered within about 15 cm⁻¹ of those. Their longitudinal and oblique waves scatter at other frequencies, up to 1479 cm⁻¹, and are left out of the lines, the total and the shares."]}, "run_times": {"this_property": ["r²SCAN DFPT Γ-point phonons, permittivity and Born charges with their ground state (32 atoms, 32 k-points, further k-points of its own for the field's response): 2.5 min on 16 vCPUs (Intel Xeon).", "r²SCAN DFPT Raman tensors and χ⁽²⁾ with their ground state (32 atoms, 18 k-points, 48-point k-mesh for the density and further k-points of its own for the field's response): 3.4 min on 16 vCPUs (Intel Xeon).", "Together these used 94 vCPU-minutes."]}}